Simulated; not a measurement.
{"formula": "C11H11ClN2Sn", "space_group": "P-1", "property": "Bader charges", "method": {"name": "r²SCAN+rVV10, with Bader's analysis of the density", "program": "our DFT code", "known_error": "In our tests on over 100 crystals, our DFT code's and VASP's mean charges of an element differed by 0.01 e in the median, and by about 0.3 e at most, in perchlorates, where our DFT code's match a calculation with all the electrons."}, "notes": ["Sites are numbered by element in the order of the structure's list, and are given only where an element's atoms differ by 0.05 e or more.", "A Bader charge is not an oxidation state: in a salt it's usually smaller, and in an alloy it also counts how the atoms share the space.", "Our own script averages the atoms' charges, and gives any maximum of the density on a bond between two like atoms of a non-metal or metalloid to those atoms.", "The values leave out spin–orbit coupling.", "The remaining notes are on the crystal's structure and ground state.", "In a crystal of molecules, the gap in r²SCAN+rVV10 was typically 35 to 45% narrower than by G₀W₀ in our tests."], "structure": {"cell": {"a": 7.957, "b": 9.047, "c": 8.903, "alpha": 112.59, "beta": 105.23, "gamma": 96.32}, "sites": [["N", "2i", 0.1321, 0.4099, 0.3007], ["N", "2i", 0.1746, 0.7083, 0.5496], ["H", "2i", 0.0091, 0.2479, 0.0449], ["H", "2i", 0.0073, 0.9714, 0.6302], ["H", "2i", 0.1634, 0.0275, 0.0702], ["H", "2i", 0.185, 0.0928, 0.825], ["H", "2i", 0.2182, 0.0522, 0.6261], ["H", "2i", 0.3744, 0.9232, 0.9663], ["H", "2i", 0.3801, 0.0834, 0.3571], ["H", "2i", 0.404, 0.4947, 0.8718], ["H", "2i", 0.4297, 0.349, 0.6066], ["H", "2i", 0.4101, 0.4195, 0.1639], ["H", "2i", 0.4748, 0.3021, -0.013], ["Sn", "2i", 0.0051, 0.6157, 0.2832], ["C", "2i", 0.1031, 0.2642, 0.1664], ["C", "2i", 0.1521, 0.9987, 0.6934], ["C", "2i", 0.1886, 0.1433, 0.1813], ["C", "2i", 0.2135, 0.8499, 0.6946], ["C", "2i", 0.2449, 0.442, 0.4602], ["C", "2i", 0.261, 0.5989, 0.5945], ["C", "2i", 0.3087, 0.175, 0.3421], ["C", "2i", 0.3231, 0.8317, 0.8339], ["C", "2i", 0.3359, 0.3231, 0.4819], ["C", "2i", 0.3568, 0.6742, 0.7725], ["C", "2i", 0.4751, 0.6084, 0.878], ["Cl", "2i", 0.2547, 0.7193, 0.1987]], "relaxed_in": "r²SCAN+rVV10", "starting_structure": "a measured one from the Crystallography Open Database"}, "values": {"mean_charges_e": {"N": -1.38, "H": 0.05, "Sn": 1.26, "C": 0.15, "Cl": -0.69}, "charges_of_unlike_sites_e": {"H1": 0.1, "H2": 0.02, "H3": 0.07, "H4": 0.03, "H5": 0.03, "H6": 0.06, "H7": 0.09, "H8": 0.02, "H9": 0.1, "H10": 0.03, "H11": 0.02, "C1": 0.49, "C2": -0.02, "C3": -0.01, "C4": 0.46, "C5": 0.46, "C6": 0.37, "C7": -0.02, "C8": -0.06, "C9": -0.02, "C10": -0.02, "C11": -0.01}, "mean_basin_volumes_Å3": {"N": 12.9, "H": 6.6, "Sn": 28.3, "C": 9.9, "Cl": 36.0}}, "ground_state": {"method": "r²SCAN+rVV10", "program": "our DFT code", "energy_above_hull_meV_per_atom": 156, "magnetic_order": "none"}, "run_times": {"this_property": ["Our DFT code, r²SCAN+rVV10 single point with Bader charges (52 atoms, 80 k-points): 49 s on 16 vCPUs (Intel Xeon)."]}}